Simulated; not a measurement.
{"film": "amorphous In–Ga oxide (In:Ga = 1:2)", "defect": "one added H", "series": "Added H atoms in amorphous In–Ga oxide (In:Ga = 1:2), from site to site", "method": "Plane-wave PAW DFT in our DFT code, at the one k-point (¼, ¼, ¼) and at the film's own fixed lattice. r²SCAN found the structures, with the middle of a smooth cutoff at 330 eV in the searches and then at 540 eV. HSE06, DD-PBE0 and HISS are single points at those structures, at 510 eV. DD-PBE0 has 1/ε∞ = 0.284 of exact exchange, by the film's calculated ε∞, and HISS is a double range-separated hybrid. An even number of electrons was relaxed without spin, and then tested for a lower magnetic state in r²SCAN, but in the hybrids only at saddles with a narrow gap. \"HSE06, relaxed\" is no single point, but has each structure converged again in HSE06. At each charge DFT relaxed starting structures about the site, and for a full shell that stayed there a learned potential proposed more. The lowest form at the site was taken, which needn't be the lowest in the cell. Where hops were searched, it then settled, step by step, into any lower minimum that it reaches with its electrons kept, either over less than 0.2 eV or, if that minimum is no hop away, by a way no higher than its lowest hop. Values are for the settled form unless they say otherwise. H was searched throughout one sphere, of radius 3.5 Å about an O, so its forms lie at different places. At +1 it's a hydroxyl. At −1 it was searched as H⁻ on metal, and separately as a hydroxyl beside two electrons that metals trap within 4.2 Å of the H, and a level takes the lower of those in each method unless it says otherwise. That second search mostly began by drawing two metals together as the O between them made way. It had no learned potential, hops or settling, so how fast its form arises is unknown, and charge 0 wasn't started from it. A formation energy has the Fermi level at the conduction edge, counts O from ½O₂ and H from ½H₂ at rest, and has Kumagai and Oba's correction for a charge's images. A level (q/q′) is the Fermi level at which those charges tie. Levels are counted from the same method's conduction edge in the perfect cell, with its atoms at rest, so a negative one is in the gap and a positive one in the band. That edge is at Γ, from a 2×2×2 mesh. Electrons that spread over more than a quarter of the atoms are the band's, and give no value. Atoms' shares and charges, lengths and harmonic wavenumbers are r²SCAN's. A free energy adds the ideal gas and three modes for each atom that comes or goes, and no other change in the film's vibrations or edges. To see whether the glass itself had relaxed, each full shell's form was undone, with any missing O put back in the best of up to 25 holes. A form one hop away wasn't, and may include such a gain. It's the end of one of the lowest few hops, and others may end lower. In, Ga and Zn count as bonded to O within 2.65, 2.35 and 2.5 Å, and to H within 2.45, 2.2 and 2.25. A bond to O is broken or made if it passes that by 0.15 Å on both sides. Coordinates are in Å from the O, the vacant site, the H or the middle of two H.", "film's_making": "The film is modelled by 8 cubic, periodic and stoichiometric cells of 180 atoms, with no surface and no hydrogen of their own. A learned potential cooled each from a melt, at 10 K/ps from 1,900 to 700 K, at no pressure. r²SCAN relaxed the cells to zero pressure, though a cube keeps a shear stress of about 1 GPa, and aged them: it put a vacancy (neutral, and +2) or a proton at each O, or a hydride beside each metal atom, relaxed, undid that and relaxed again, and kept any form that was over 0.04 eV lower with no O–O or metal–metal bond. A wider search can still find lower ones. A sputtered or ALD film isn't made so, and its structure may differ.", "known_errors": "At 34 sites r²SCAN's search was repeated with twice the effort and another seed. Of their 60 forms, 49 kept their energy within 0.05 eV. Seven came out lower, by up to 0.4 eV (about 30% of r²SCAN's gap), and four higher, by up to 0.75. Forms in five compositions were relaxed again in cells eight times as large, in r²SCAN at the lower cutoff and with no new search. Some bare vacancies then gave their electrons to the band, and fell by 0.4 to 1.5 eV (30% of r²SCAN's gap or more), so the small cell can hold forms that a film wouldn't. They were all three neutral ones whose filled level lay within 0.3 eV of the conduction edge, three of 13 from there to 0.7, and seven of nine at +1 within 0.6, but none of 13 deeper forms. With electrons kept at the defect, 39 levels moved by 0.05 eV (root mean square; 4% of that gap), and 81 formation energies by 0.06, but 20 others, in which more than five atoms move over 0.5 Å, by 0.18 (15%). At the same structures, 16 r²SCAN levels differed in VASP by 0.04 eV, and 40 formation energies by 0.07 (root mean squares; 3 and 5% of the gap). From each method's conduction edge, 29 levels lay on average 0.57 eV higher in r²SCAN than in the RPA with G₀W₀'s edge, and 0.40 higher in HSE06 (19 and 14% of G₀W₀'s gap). DD-PBE0's and HISS's differed from the RPA's by 2 and 5% of it (root mean squares), though their gaps are 17% wider. Those tests were made before the hydroxyl was searched at −1. With about twice the starts its energy stayed within 0.05 eV at 17 of 24 sites, fell at six, by up to 0.3 eV (about 25% of r²SCAN's gap), and rose at one, by 0.4. A site then also starts from the whole cell's other minima, which lowered about one in eight, by a median of 0.3 eV and up to 1.2. Others may be missed by as much. In cells eight times as large, 20 forms with two electrons trapped beside one H were relaxed again too. Five of the nine whose filled level lay over r²SCAN's conduction edge or within 0.3 eV of it gave them to the band, but none of 11 deeper ones. With their electrons kept, their levels moved by 0.05 eV (root mean square; 3% of r²SCAN's gap). With the hydroxyl, 13 r²SCAN levels differed in VASP by 0.02 eV (2% of the gap), and 11 lay on average 0.57 eV over the RPA's, HSE06's 0.36 over, DD-PBE0's 0.04 under and HISS's 0.06 over (19, 12, 1 and 2% of G₀W₀'s gap). The correction for images puts its whole charge at the H, which by a model of two point charges lowers its level by about 0.02 eV.", "lab_check": "We found no measured thermodynamic level or formation energy of this defect in an amorphous film, so those and their trends with composition are unchecked. r²SCAN and HSE06 make H a shallow donor in crystalline ZnO, In₂O₃ and β-Ga₂O₃, as H or muonium is observed to be, while DD-PBE0 and HISS put its (+1/−1) level 0.3 eV under β-Ga₂O₃'s conduction edge. In dense amorphous InGaZnO₄ each method makes the lowest H⁺ stabler than the lowest H⁻ up to the conduction edge, in all eight cells, and in HSE06 no neutral atom was stable at any of 58 sites, as measured carriers and muons imply. A hydroxyl beside two trapped electrons, which was searched after that check, is stabler than the cell's lowest H⁺ at the edge in one of them in DD-PBE0 and HISS, and in none in r²SCAN or HSE06. With no bar set, H⁻'s filled level there (at the 50 or so sites where it stood out from the valence band) was on average 27% shallower in HSE06 than a measured state that grows with H but may be OH's, and 3 to 6% deeper in HISS and DD-PBE0. Five of hydrogen's harmonic wavenumbers in crystalline ZnO and In₂O₃ were 5.3% from measured ones in r²SCAN (root mean square, with the stretches' anharmonicity taken out), which just misses our bar of 5%. HSE06's gap of amorphous InGaZnO₄ is 21% under measured ones, and DD-PBE0's and HISS's are 8 to 9% over.", "cell": {"atoms": "In24 Ga48 O108", "side_Å": 13.1, "film's_density_g/cm³": 5.82}, "site": "cell 2, site 166, an O that was chosen at random, apart from its cell's others", "cell's_gap_eV": {"r²SCAN": 1.99, "HSE06": 3.05, "DD-PBE0": 4.08, "HISS": 4.0, "HSE06, relaxed": 3.09}, "calculated_static_permittivity_in_the_correction": 12.8, "charges": [{"charge": "+1", "starting_structures": "58, of which 10 went to another place or bonding", "hydrogen_is": "a hydroxyl", "hydrogen": [{"nearest_O_Å": 0.97, "next_O_Å": 2.53, "between_those_O_Å": 2.75, "nearest_O's_metals": "Ga at 1.97 Å (5 O), Ga at 1.99 Å (6 O)", "Bader_charge_e": 0.61}], "from_the_chosen_site_Å": 3.06, "film's_change": {"furthest_move": "Ga by 0.32 Å"}, "atoms_within_3.5_Å_xyz": "H 0.00 0.00 0.00; O 0.78 0.55 0.14; Ga 0.34 2.10 1.27; Ga 1.30 1.51 -1.53; O 0.49 -1.42 2.04; O 0.05 -1.93 -1.68; Ga 2.15 -1.09 1.29; O -0.56 1.61 -2.24; O -2.79 0.04 0.59; O -1.48 2.14 1.52; O 2.72 -1.29 -0.48; O 0.40 3.04 -0.48; O 1.07 1.19 2.81; O 1.82 0.08 -2.71; O -1.56 -2.89 0.37; Ga -2.88 -1.69 -0.06", "H's_wavenumbers_cm⁻¹": [3696, 843, 742], "formation_energy_eV": {"r²SCAN": -0.82, "HSE06": -0.6, "DD-PBE0": -0.16, "HISS": -0.21, "HSE06, relaxed": -0.57}, "of_which_the_images'_correction_in_r²SCAN_eV": 0.12, "to_add_for_a_free_energy_eV": {"for its H, against 0.05 bar of H₂": {"100 °C": 0.44}}}, {"charge": "0", "searched_without": "any start from the hydroxyl beside trapped electrons, which with one electron may be a form too, and the lowest", "starting_structures": "2, of which 2 gave electrons to the conduction band", "no_form": "r²SCAN found none here, and the hybrids weren't tried."}, {"charge": "−1", "searched_as": "H⁻ on metal", "starting_structures": "45, of which 9 went to another place or bonding and 11 gave electrons to the conduction band", "hydrogen_is": "H on metal", "hydrogen": [{"nearest_O_Å": 2.258, "its_metals": "Ga at 1.53 Å (3 O), Ga at 2.08 Å (5 O)", "Bader_charge_e": -0.43}], "from_the_chosen_site_Å": 2.43, "film's_change": {"furthest_move": "O by 0.99 Å", "move_over_0.5_Å": "2 O", "bonds_broken": "1 In–O and 2 Ga–O", "bonds_made": "2 In–O"}, "atoms_within_3.5_Å_xyz": "H 0.00 0.00 0.00; Ga -0.79 -0.76 1.08; Ga 0.88 -0.59 -1.78; O -0.97 -0.47 -1.99; O 2.17 -1.04 -0.29; O 1.64 1.18 -1.51; O -1.23 0.71 2.12; O -0.80 2.53 -0.60; O 1.81 1.48 1.42; In -0.18 2.37 1.40; O 0.37 -1.88 2.00; Ga 2.67 0.73 0.01; In -2.11 1.19 -1.65; O -2.39 -1.65 0.77; Ga 0.61 2.67 -1.79; Ga 2.15 -2.00 1.53; O 1.26 -2.43 -2.05", "H's_wavenumbers_cm⁻¹": [2068, 817, 737], "highest_filled_Kohn–Sham_level_with_over_8%_on_H,_where_near_or_over_the_valence_edge_eV": {"r²SCAN": -1.68, "HSE06": -2.63, "DD-PBE0": -3.65, "HISS": -3.54, "HSE06, relaxed": -2.65}, "formation_energy_eV": {"r²SCAN": 1.37, "HSE06": 1.16, "DD-PBE0": 0.7, "HISS": 0.69, "HSE06, relaxed": 1.13}, "of_which_the_images'_correction_in_r²SCAN_eV": 0.13, "to_add_for_a_free_energy_eV": {"for its H, against 0.05 bar of H₂": {"100 °C": 0.34}}}, {"charge": "−1", "searched_as": "a hydroxyl beside two trapped electrons", "starting_structures": "94, of which 28 gave electrons to the conduction band, 27 went to another place or bonding and 4 trapped their charge elsewhere in the film", "hydrogen_is": "a hydroxyl", "hydrogen": [{"nearest_O_Å": 0.972, "next_O_Å": 2.1, "between_those_O_Å": 2.74, "nearest_O's_metals": "Ga at 1.95 Å (5 O), In at 2.29 Å (5 O)", "Bader_charge_e": 0.59}], "trapped_electrons": {"of_the_highest_filled_level": "In with 4 O has 29% (and gains 0.79 e), In with 5 O has 12% (and gains 0.29 e)", "closest_of_those_metals": "In–In at 2.72 Å, against 4.63 in the perfect film"}, "from_the_chosen_site_Å": 3.49, "film's_change": {"furthest_move": "In by 1.99 Å", "move_over_0.5_Å": "1 In", "bonds_broken": "2 In–O and 1 Ga–O", "bonds_made": "1 Ga–O"}, "atoms_within_3.5_Å_xyz": "H 0.00 0.00 0.00; O -0.79 -0.55 -0.15; O 1.92 -0.64 -0.55; O -0.83 1.88 -1.26; Ga -1.81 0.34 -1.54; In 0.55 -2.31 -0.74; O 0.37 -1.64 2.11; O -0.16 1.42 2.42; In -0.53 2.70 0.73; Ga 0.92 -0.03 2.79; Ga -1.49 -2.08 1.62; O 1.55 2.70 0.31; O 2.59 0.16 2.00; O -2.32 -1.48 -2.04; O -0.97 -3.29 0.22", "H's_wavenumbers_cm⁻¹": [3635, 976, 774], "trapped_electrons'_Kohn–Sham_level_eV": {"r²SCAN": -0.21, "HSE06": -0.75, "DD-PBE0": -1.64, "HISS": -1.21, "HSE06, relaxed": -0.86}, "formation_energy_eV": {"r²SCAN": 1.01, "HSE06": 0.69, "DD-PBE0": 0.26, "HISS": 0.34, "HSE06, relaxed": 0.65}, "of_which_the_images'_correction_in_r²SCAN_eV": 0.09, "to_add_for_a_free_energy_eV": {"for its H, against 0.05 bar of H₂": {"100 °C": 0.45}}, "relaxed_at_+1,_in_r²SCAN_at_the_lower_cutoff": {"over_the_form_given_at_+1_eV": 1.16, "film's_furthest_atom_from_its_first_place_Å": 1.22}}], "level_(+1/−1)_from_the_conduction_edge_eV": {"r²SCAN": 0.92, "HSE06": 0.64, "DD-PBE0": 0.21, "HISS": 0.27, "HSE06, relaxed": 0.61}, "that_level_with_each_form_at_−1_eV": {"searched as H⁻ on metal": {"r²SCAN": 1.09, "HSE06": 0.88, "DD-PBE0": 0.43, "HISS": 0.45, "HSE06, relaxed": 0.85}, "searched as a hydroxyl beside two trapped electrons": {"r²SCAN": 0.92, "HSE06": 0.64, "DD-PBE0": 0.21, "HISS": 0.27, "HSE06, relaxed": 0.61}}, "stable_charge_at_the_conduction_edge,_before_any_hop": {"r²SCAN": "+1", "HSE06": "+1", "DD-PBE0": "+1", "HISS": "+1", "HSE06, relaxed": "+1"}, "those_methods_agree_on_it": true, "notes": ["In the second form at −1, in r²SCAN, the highest filled level lies over the conduction edge or within 0.3 eV of it, so in a larger cell the band may take its electrons."], "note_on_the_runs": "A run of rough relaxations has up to four, with the time of all and the steps of the longest.", "run_times": ["rough r²SCAN relaxations of a search, in our DFT code, 57 runs (180 to 181 atoms): 92 to 3,449 s each on 4 vCPUs (AMD EPYC, Intel Xeon).", "relaxations with a learned potential, and not DFT, 2 runs (181 atoms): 6 to 8 s each on one shared H100.", "r²SCAN relaxation and single point, in our DFT code, 4 runs (180 to 181 atoms): 210 to 399 s each on 8 vCPUs (AMD EPYC, Intel Xeon).", "single points in HSE06, DD-PBE0, HISS, with the search for lower states, in our DFT code, 4 runs (180 to 181 atoms): 41 to 66 s each on one H100.", "HSE06 relaxation and single point, in our DFT code, 4 runs (180 to 181 atoms): 25 to 33 s each on one H100.", "r²SCAN force constants by finite differences, in our DFT code, 3 runs (181 atoms): 397 to 771 s each on 8 vCPUs (AMD EPYC, Intel Xeon).", "the molecule H₂ in each method, in our DFT code (2 atoms): 43 s on one H200.", "rough r²SCAN relaxations of a search, in our DFT code (180 atoms): 43 s on 8 vCPUs (AMD EPYC).", "single points in r²SCAN, HSE06, DD-PBE0, HISS, with the search for lower states, in our DFT code (180 atoms): 136 s on one H100.", "single points in HSE06, with the search for lower states, in our DFT code (180 atoms): 40 s on one H100."]}